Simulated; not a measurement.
{"formula": "AcRhAsN", "space_group": "P4/nmm", "property": "relaxed structure and formation energy", "method": {"name": "r²SCAN", "program": "dft", "known_error": "On compounds other than oxides and halides in our tests, it missed measured formation enthalpies by 0.06 eV per atom and volumes by 1.6% on average."}, "notes": ["A learned potential took the relaxation's first steps, and DFT finished it. No distortion of lower symmetry was looked for, except any that an order of spins or orbitals brings, so the crystal may be unstable against one.", "The values with spin–orbit coupling rest on a further run, with no atom moved and the spins started along c. All the others leave it out.", "The hull is built from a list of measured and predicted phases of these elements, in the same method. Most of those were relaxed by a learned potential and then loosely by DFT, which in a few left the potential's cell as it was.", "In our tests the cohesive energies of 22 transition metals missed by 0.4 eV per atom on average, and a compound carries its elements' errors in proportion.", "The states at the Fermi level are averaged over about 0.1 eV.", "The formation energy is relative to fcc Ac, fcc Rh, black As (not its usual form) and N₂ molecules.", "Our list of phases has no other structure of this formula, so none was compared.", "Actinium has no stable isotope, so this crystal is radioactive."], "caution": "Some of these results are doubtful; see the notes after them.", "values": {"formation_energy_eV_per_atom": -1.022, "energy_above_hull_meV_per_atom": 0, "cohesive_energy_eV_per_atom": 5.18, "band_gap_eV": 0.0, "states_at_fermi_level_per_eV_per_atom": 0.39, "unenhanced_sommerfeld_coefficient_mJ_per_K2_per_mol_of_atoms": 0.93, "density_g_per_cm3": 9.6, "volume_Å3_per_atom": 18.12, "magnetic_order": "ferromagnetic", "kind_of_order_is_decided_in_this_method": false, "net_moment_μB_per_formula_unit": 0.24, "formation_energy_with_spin_orbit_eV_per_atom": -1.016, "band_gap_with_spin_orbit_eV": 0.0, "dimensions_of_bonding": 3, "is_polar": false, "nearest_neighbours_Å": {"As–N": 1.9, "Rh–As": 2.44, "Ac–N": 2.52}, "neighbours": {"Ac": "5 N (1 at 2.52 and 4 at 2.90 Å), 4 As at 3.30 Å, 4 Rh at 3.59 Å and 8 Ac (4 at 4.03 and 4 at 4.08 Å)", "Rh": "4 As at 2.44 Å, 4 Rh at 2.88 Å and 4 Ac at 3.59 Å [RhAs₄ tetrahedron]", "As": "1 N at 1.90 Å, 4 Rh at 2.44 Å and 4 Ac at 3.30 Å", "N": "1 As at 1.90 Å and 5 Ac (1 at 2.52 and 4 at 2.90 Å)"}, "lowest_mixture_of_other_formulas": [{"formula": "AcN2", "space_group": "C2/c", "share_of_atoms": 0.375, "formation_energy_eV_per_atom": -0.937, "structure_is_from": "Alexandria"}, {"formula": "Rh2As", "space_group": "Fm-3m", "share_of_atoms": 0.375, "formation_energy_eV_per_atom": -0.525, "structure_is_from": "the Materials Project"}, {"formula": "AcAs", "space_group": "Fm-3m", "share_of_atoms": 0.25, "formation_energy_eV_per_atom": -1.782, "structure_is_by_analogy": true}], "energy_above_that_mixture_meV_per_atom": -28}, "structure": {"origin_choice": 2, "cell": {"a": 4.079, "c": 8.713}, "sites": [["Ac", "2c", 0.25, 0.25, 0.3388], ["Rh", "2a", 0.75, 0.25, 0], ["As", "2c", 0.25, 0.25, 0.8457], ["N", "2c", 0.25, 0.25, 0.628]], "relaxed_in": "r²SCAN", "before_relaxation": {"source": "a calculated one from the Alexandria database", "space_group": "P4/nmm", "origin_choice": 2, "cell": {"a": 4.099, "c": 8.773}, "sites": [["Ac", "2c", 0.25, 0.25, 0.3399], ["Rh", "2a", 0.75, 0.25, 0], ["As", "2c", 0.25, 0.25, 0.8442], ["N", "2c", 0.25, 0.25, 0.6258]]}}, "notes_on_the_results": {"notes": ["Through its 5 N, Ac shares edges with 8 Ac, and corners with 4 Ac (Ac–N–Ac 169°). That count leaves out Rh and As.", "The magnetic order is undecided, since the lowest states are too close to rank with confidence. DFT often gives a metal weak moments that the real one lacks, so this one's may not be real.", "Its states at the Fermi level have no value with spin–orbit coupling, since the ground state and the further runs with it and without it don't all have the same net moment, which may or may not be the coupling's doing."]}, "run_times": {"relaxation_and_ground_state": ["The learned potential PET-MAD, first guess at the structure, which DFT may not use (8 atoms): 10 s on 4 vCPUs (Intel Xeon).", "r²SCAN single point, 9 runs: from 15 s (8 atoms, 216 k-points, light settings) to 8.5 min (16 atoms, 128 k-points, spin-polarised, light settings) on 4 vCPUs (Intel Xeon), summing to 16 min.", "r²SCAN single point, 4 runs (16 atoms, spin-polarised, light settings): from 34 s (108 k-points) to 58 s (128 k-points) on 16 vCPUs, summing to 3.1 min.", "r²SCAN relaxation (8 atoms, 294 k-points, spin-polarised, 8 steps): 83 s on 16 vCPUs (Intel Xeon).", "r²SCAN single point with band energies (8 atoms, 576 k-points, bands at 160 k-points, spin-polarised): 65 s on 16 vCPUs (Intel Xeon).", "r²SCAN single point with density of states (8 atoms, 128 k-points, 1,024-point k-mesh for the density of states, spin-polarised): 21 s on 16 vCPUs (Intel Xeon).", "r²SCAN+SOC single point with density of states (8 atoms, 128 k-points, 1,024-point k-mesh for the density of states): 79 s on 16 vCPUs (Intel Xeon).", "Together these used 3.0 vCPU-hours."]}}